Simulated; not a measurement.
{"formula": "Na2SnO3", "space_group": "C2/c", "property": "surface energy and band edges", "of": {"face": "(0 0 1)", "termination": "half a plane of Na, with 3 O at 1.56 Å beneath it as cut"}, "method": {"name": "r²SCAN on a slab, with HSE06 for the band edges that are marked so", "program": "dft", "known_error": "In our tests on ten faces, ionisation energies were on average 0.4 eV off in HSE06 and 0.8 in r²SCAN, and up to 1.1 and 1.7 too low (MgO), and seven faces' affinities 0.3 and 0.4 eV off on average, and up to 0.9 and 1.2; the surface energy is untested."}, "notes": ["The band edges are the crystal's own, and leave out the face's states in the gap.", "The cut leaves half of one plane on each side, and a face that ends in a whole plane can have very different values.", "The cut breaks 34.0 Na–O (2.28 to 2.53 Å) bonds per nm², for the two new faces together.", "The slab is bare and stoichiometric. A learned potential (PET-OMat) chose its cut and starting positions, from which r²SCAN relaxed it, with its middle held. A reconstruction may have been missed.", "The values leave out spin–orbit coupling.", "The remaining notes are on the crystal's structure and ground state.", "The gap in r²SCAN is typically 20 to 30% too narrow, by our tests."], "structure": {"cell": {"a": 5.53, "b": 9.587, "c": 11.031, "beta": 99.8}, "sites": [["Na", "4c", 0.25, 0.25, 0], ["Na", "4e", 0, 0.5853, 0.25], ["Na", "8f", 0.2369, 0.4212, 0.4998], ["Sn", "4e", 0, 0.2511, 0.25], ["Sn", "4e", 0, 0.9184, 0.25], ["O", "8f", 0.0954, 0.0847, 0.1438], ["O", "8f", 0.1472, 0.4009, 0.1431], ["O", "8f", 0.1488, 0.2304, 0.6444]], "relaxed_in": "r²SCAN", "starting_structure": "a calculated one from the Materials Cloud three-dimensional crystals database, as copied in the data set Massive Atomic Diversity", "slab": {"atoms": 96, "thickness_A": 21.7, "surface_cell": {"a": 5.53, "b": 9.58, "gamma": 90.0}}}, "values": {"surface_energy_J_per_m2": 1.09, "ionisation_energy_eV": 2.88, "electron_affinity_eV": -0.54, "ionisation_energy_hse06_eV": 3.56, "electron_affinity_hse06_eV": -0.83, "filled_surface_states_above_valence_top_eV": 0.11, "tensile_surface_stress_averaged_over_directions_N_per_m": -0.8, "outer_atoms_move_out_from_slab_middle_A": {"Na": -0.35}}, "ground_state": {"method": "r²SCAN", "program": "dft", "energy_above_hull_meV_per_atom": 0, "magnetic_order": "none"}, "notes_on_the_results": {"notes": ["The slab's lowest empty level lies 1.1 eV below the crystal's conduction band. It isn't counted as a state of the face, since it is bound by under 0.7 eV, if at all, and so probably spreads into the vacuum."]}, "run_times": {"this_property": ["The learned potential PET-OMat, first guess at the structure, which DFT may not use (24 atoms): 10 s on 4 vCPUs (Intel Xeon).", "The learned potential PET-OMat, screening and relaxations of candidate slabs, 4 runs: from 95 s (at most 128 atoms, 1 face) to 4.7 min (at most 128 atoms, 16 faces) on 16 vCPUs, summing to 12 min.", "r²SCAN relaxation in a fixed cell, 6 runs (cell with vacuum): from 11 s (48 atoms, 6 k-points, 5 steps) to 2.6 min (192 atoms, 4 k-points, 4 steps) on 16 vCPUs, summing to 6.2 min.", "r²SCAN single point, 12 runs: from 6 s (48 atoms, 6 k-points, cell with vacuum) to 2.5 min (192 atoms, 6 k-points, cell with vacuum) on 16 vCPUs, summing to 8.5 min.", "r²SCAN single point with band energies, 3 runs (cell with vacuum): from 98 s (96 atoms, 12 k-points, bands at 22 k-points) to 3.1 min (192 atoms, 6 k-points, bands at 12 k-points) on 16 vCPUs, summing to 6.7 min.", "r²SCAN single point with band energies, 2 runs (24 atoms, bands at 1 k-point): 11 s (24 k-points) and 23 s (30 k-points) on 4 vCPUs (Intel Xeon).", "HSE06 single point with band energies (24 atoms, 24 k-points, bands at 3 k-points): 35 s on 16 vCPUs (Intel Xeon).", "HSE06 single point, 3 runs (cell with vacuum): from 2.1 min (48 atoms, 6 k-points) to 3.9 min (120 atoms, 2 k-points) on 16 vCPUs (Intel Xeon), summing to 9.7 min.", "Together these used 12 vCPU-hours.", "These runs were for 3 cuts of its faces together."]}}